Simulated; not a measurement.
{"formula": "Y4Ir3Au", "space_group": "P4/mmm", "property": "relaxed structure and formation energy", "method": {"name": "r²SCAN", "program": "our DFT code", "known_error": "On alloys and other crystals with few anions or none in our tests, it missed measured formation enthalpies by 0.05 eV per atom and volumes by 1.5% on average. Its competing phases and elements may have used any of our builds. Put on one zero, their energies agreed within 0.13 meV per atom in nine of ten, but about one magnetic run in fifty ended in another state."}, "notes": ["A learned potential took the relaxation's first steps, and DFT finished it. No distortion of lower symmetry was looked for, except any that an order of spins or orbitals brings, so the crystal may be unstable against one.", "The values with spin–orbit coupling rest on a further run, with no atom moved and the spins started along c. All the others leave it out. In our tests on six compounds, our DFT code and VASP differed by 0.01 eV per atom on average in the coupling's effect on the formation energy.", "The hull is built from a list of measured and predicted phases of these elements, in the same method. Most of those were relaxed by a learned potential and then loosely by DFT, which in a few left the potential's cell as it was.", "In our tests the cohesive energies of 22 transition metals missed by 0.4 eV per atom on average, and a compound carries its elements' errors in proportion.", "The states at the Fermi level are averaged over about 0.1 eV.", "A label such as Y1 counts that element's sites, in the structure's order.", "The formation energy is relative to hcp Y (ferromagnetic in r²SCAN, unlike the real metal; the moments lower that metal by about 40 meV per Y atom), fcc Ir and fcc Au.", "Our list of phases has no other structure of this formula, so none was compared."], "caution": "Some of these results are doubtful; see the notes after them.", "structure": {"cell": {"a": 3.411, "c": 14.247}, "sites": [["Y", "2g", 0, 0, 0.1206], ["Y", "2g", 0, 0, 0.3622], ["Ir", "1c", 0.5, 0.5, 0], ["Ir", "2h", 0.5, 0.5, 0.2443], ["Au", "1d", 0.5, 0.5, 0.5]], "relaxed_in": "r²SCAN", "before_relaxation": {"source": "a guess, made by putting other elements into another crystal's structure, and relaxing or resizing it with learned potentials", "space_group": "P4/mmm", "cell": {"a": 3.431, "c": 14.113}, "sites": [["Y", "2g", 0, 0, 0.1207], ["Y", "2g", 0, 0, 0.3616], ["Ir", "1c", 0.5, 0.5, 0], ["Ir", "2h", 0.5, 0.5, 0.2442], ["Au", "1d", 0.5, 0.5, 0.5]]}}, "values": {"formation_energy_eV_per_atom": -0.891, "energy_above_hull_meV_per_atom": 0, "cohesive_energy_eV_per_atom": 6.05, "band_gap_eV": 0.0, "states_at_fermi_level_per_eV_per_atom": 0.35, "unenhanced_sommerfeld_coefficient_mJ_per_K2_per_mol_of_atoms": 0.81, "density_g_per_cm3": 11.31, "volume_Å3_per_atom": 20.73, "magnetic_order": "antiferromagnetic", "kind_of_order_is_decided_in_this_method": true, "net_moment_μB_per_formula_unit": 0.0, "formation_energy_with_spin_orbit_eV_per_atom": -0.875, "band_gap_with_spin_orbit_eV": 0.0, "states_at_fermi_level_with_spin_orbit_per_eV_per_atom": 0.33, "dimensions_of_bonding": 3, "is_polar": false, "nearest_neighbours_Å": {"Y–Ir": 2.94, "Y–Au": 3.11}, "neighbours": {"Y1": "8 Ir (4 at 2.96 and 4 at 2.99 Å) and 6 Y (4 at 3.41 and 2 at 3.44 Å)", "Y2": "4 Ir at 2.94 Å, 4 Au at 3.11 Å and 5 Y (4 at 3.41 and 1 at 3.44 Å)", "Ir1": "8 Y at 2.96 Å and 6 Ir (4 at 3.41 and 2 at 3.48 Å)", "Ir2": "8 Y (4 at 2.94 and 4 at 2.99 Å) and 5 Ir (4 at 3.41 and 1 at 3.48 Å)", "Au": "8 Y at 3.11 Å and 4 Au at 3.41 Å"}, "shortest_distances_of_other_pairs_Å": {"Ir–Au": 3.64}, "lowest_mixture_of_other_formulas": [{"formula": "Y5Ir4Au", "space_group": "P4/mmm", "share_of_atoms": 0.938, "formation_energy_eV_per_atom": -0.887, "structure_is_from": "Alexandria"}, {"formula": "YAu", "space_group": "Cmcm", "share_of_atoms": 0.062, "formation_energy_eV_per_atom": -0.957, "structure_is_from": "the Materials Project"}], "energy_above_that_mixture_meV_per_atom": 0}, "notes_on_the_results": {"notes": ["The relaxed crystal is itself among the listed phases, one built by analogy with a form of Y₄Ag₃Au.", "DFT often gives a metal weak moments that the real one lacks, so this one's may not be real."]}, "run_times": {"relaxation_and_ground_state": ["The learned potential PET-MAD, first guess at the structure, which DFT may not use (8 atoms): 10 s on 4 vCPUs (Intel Xeon).", "Our DFT code, r²SCAN single point, 12 runs: from 9 s (8 atoms, 200 k-points, light settings) to 41 s (8 atoms, 576 k-points, spin-polarised) on 4 vCPUs (AMD EPYC), summing to 4.6 min.", "Our DFT code, r²SCAN single point, 7 runs (spin-polarised): from 23 s (16 atoms, 288 k-points) to 67 s (32 atoms, 108 k-points, light settings) on 16 vCPUs (AMD EPYC), summing to 3.7 min.", "Our DFT code, r²SCAN relaxation, 5 runs (spin-polarised): from 14 s (8 atoms, 256 k-points, 5 steps) to 40 s (8 atoms, 576 k-points, 4 steps) on 16 vCPUs (AMD EPYC), summing to 2.1 min.", "Our DFT code, r²SCAN single point, 4 runs (16 atoms, 100 k-points, spin-polarised, light settings): 40 to 51 s each on 4 vCPUs (AMD EPYC), summing to 3.1 min.", "Our DFT code, r²SCAN single point with band energies (16 atoms, 288 k-points, bands at 100 k-points, spin-polarised): 44 s on 16 vCPUs (AMD EPYC).", "Our DFT code, r²SCAN single point with density of states, 2 runs (16 atoms, 81 k-points, 648-point k-mesh for the density of states, spin-polarised): 30 s each on 16 vCPUs (AMD EPYC).", "Our DFT code, r²SCAN+SOC single point with density of states (16 atoms, 81 k-points, 648-point k-mesh for the density of states): 93 s on 16 vCPUs (AMD EPYC).", "Together these used 3.0 vCPU-hours."]}}